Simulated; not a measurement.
{"formula": "CsNiS", "space_group": "C2/m", "property": "relaxed structure and formation energy", "method": {"name": "r²SCAN+rVV10", "program": "dft"}, "notes": ["A learned potential took the relaxation's first steps, and DFT finished it. No distortion of lower symmetry was looked for, except any that an order of spins or orbitals brings, so the crystal may be unstable against one.", "The hull is built from a list of measured and predicted phases of these elements, in the same method. Most of those were relaxed by a learned potential and then loosely by DFT, which in a few left the potential's cell as it was.", "In our tests the cohesive energies of 22 transition metals missed by 0.4 eV per atom on average, and a compound carries its elements' errors in proportion.", "The states at the Fermi level are averaged over about 0.1 eV.", "The formation energy is relative to bcc Cs, ferromagnetic fcc Ni and orthorhombic S₈.", "Our list of phases has no other structure of this formula, so none was compared."], "structure": {"cell": {"a": 12.991, "b": 3.922, "c": 6.399, "beta": 106.96}, "sites": [["Cs", "4i", 0.0964, 0, 0.3071], ["Ni", "4i", 0.2081, 0, 0.8996], ["S", "4i", 0.3561, 0, 0.188]], "relaxed_in": "r²SCAN+rVV10", "before_relaxation": {"source": "a calculated one from the Alexandria database", "space_group": "C2/m", "cell": {"a": 13.177, "b": 3.98, "c": 6.594, "beta": 107.35}, "sites": [["Cs", "4i", 0.0961, 0, 0.3069], ["Ni", "4i", 0.2099, 0, 0.8974], ["S", "4i", 0.3542, 0, 0.1882]]}}, "values": {"formation_energy_eV_per_atom": -0.834, "energy_above_hull_meV_per_atom": 46, "cohesive_energy_eV_per_atom": 3.76, "band_gap_eV": 0.0, "states_at_fermi_level_per_eV_per_atom": 0.29, "unenhanced_sommerfeld_coefficient_mJ_per_K2_per_mol_of_atoms": 0.68, "density_g_per_cm3": 4.76, "volume_Å3_per_atom": 25.99, "magnetic_order": "none", "dimensions_of_bonding": 3, "is_polar": false, "nearest_neighbours_Å": {"Ni–S": 2.14, "Cs–Ni": 3.33}, "neighbours": {"Cs": "5 Ni at 3.33 to 3.79 Å, 7 S (2 at 3.58, 3 at 3.67 and 2 at 3.93 Å) and 4 Cs (2 at 3.92 and 2 at 4.00 Å)", "Ni": "3 S (2 at 2.14 and 1 at 2.24 Å), 2 Ni at 2.42 Å and 5 Cs at 3.33 to 3.79 Å", "S": "3 Ni (2 at 2.14 and 1 at 2.24 Å) and 7 Cs (2 at 3.58, 3 at 3.67 and 2 at 3.93 Å)"}, "lowest_mixture_of_other_formulas": [{"formula": "Cs2Ni3S4", "space_group": "Fmmm", "share_of_atoms": 0.5, "formation_energy_eV_per_atom": -0.908, "structure_is_from": "the Materials Project"}, {"formula": "Cs2S", "space_group": "Pnma", "share_of_atoms": 0.333, "formation_energy_eV_per_atom": -1.279, "structure_is_from": "the Materials Project"}, {"formula": "Ni", "share_of_atoms": 0.167}], "energy_above_that_mixture_meV_per_atom": 46}, "notes_on_the_results": {"notes": ["Through its 3 S, Ni shares edges with 2 Ni, and corners with 2 Ni (Ni–S–Ni 133°). That count leaves out Cs.", "The relaxed crystal is itself among the listed phases, one from Alexandria.", "No lower state came from starting with parallel or opposed spins.", "Its electrons could fill whole bands, but these overlap the next by at least 1.25 eV."], "on_the_method": {"known_error": "On compounds with a large volume per atom in our tests, it missed measured formation enthalpies by 0.06 eV per atom and volumes by 1.7% on average. Its competing phases and elements may have used any of our builds. Put on one zero, their energies agreed within 0.13 meV per atom in nine of ten, but about one magnetic run in fifty ended in another state."}}, "run_times": {"relaxation_and_ground_state": ["The learned potential PET-OMat, first guess at the structure, which DFT may not use (6 atoms): 10 s on 4 vCPUs (AMD EPYC).", "r²SCAN+rVV10 single point, 5 runs (6 atoms): from 12 s (225 k-points, light settings) to 20 s (288 k-points, light settings) on 4 vCPUs (Intel Xeon), summing to 86 s.", "r²SCAN+rVV10 single point, 9 runs: from 3 s (6 atoms, 225 k-points, spin-polarised, light settings) to 24 s (12 atoms, 144 k-points, spin-polarised, light settings) on 16 vCPUs, summing to 83 s.", "r²SCAN+rVV10 relaxation, 2 runs (6 atoms): 10 s (240 k-points, 5 steps) and 15 s (600 k-points, 4 steps) on 16 vCPUs (Intel Xeon).", "r²SCAN+rVV10 single point with band energies (6 atoms, 288 k-points, bands at 348 k-points): 8 s on 16 vCPUs (AMD EPYC).", "Together these used 37 vCPU-minutes."]}}